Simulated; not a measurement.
{"formula": "KSbSe2", "space_group": "P-1", "property": "refractive index and optical absorption", "method": {"name": "r²SCAN+rVV10 by independent particles, moved to HSE06's gap, without excitons, local fields, phonons or spin–orbit coupling", "program": "dft", "known_error": "In our tests on 54 crystals with direct gaps over 1.2 eV, it missed the refractive index measured below the gap by 3% on average, while Abbe numbers were about a quarter too high, and absorption near the edge was often only half the measured."}, "notes": ["Local fields, which are strong in a molecule or a molecular ion, would lower the index most along its bonds, and can halve the birefringence. If p, d or f levels of Sb form a band edge, spin–orbit coupling mixes them, which can brighten a weak or forbidden transition, though not one that parity forbids, and can shrink the spread between polarisations.", "The onsets share the error of HSE06's gap. In our tests on 150 semiconductors to which it gave 1 to 4 eV, HSE06 missed the measured gap by 0.3 eV on average, and was up to about 1 eV too narrow in ionic ones.", "Coordinates of k are in the reciprocal axes of the conventional cell.", "The remaining notes are on the crystal's structure and ground state.", "The gap in r²SCAN+rVV10 is typically 20 to 30% too narrow, by our tests."], "values": {"refractive_index_at_long_wavelengths": 2.71, "electronic_permittivity": 7.35, "refractive_index_at_589_nm": 3.24, "refractive_index_at_589_nm_by_polarisation": {"nearly perpendicular to the ac plane": 2.82, "at 10° from a": 3.04, "at 16° from c": 3.78}, "birefringence_at_long_wavelengths": 0.555, "birefringence_at_589_nm": 0.964, "abbe_number": null, "onset_of_direct_absorption_at_1_per_μm_eV": 2.17, "onset_above_band_gap_eV": 0.08, "onset_of_direct_absorption_at_10_per_μm_eV": 2.48, "direct_absorption_at_589_nm_per_μm": 0, "efficiency_of_an_ideal_solar_cell_0.5_μm_thick_by_direct_absorption_percent": 18.5}, "structure": {"cell": {"a": 6.435, "b": 6.435, "c": 12.427, "alpha": 99.34, "beta": 99.13, "gamma": 103.32}, "sites": [["K", "2i", 0.063, 0.3236, 0.1538], ["K", "2i", 0.4125, 0.7244, 0.5868], ["Sb", "2i", 0.0772, 0.1989, 0.65], ["Sb", "2i", 0.4897, 0.7742, 0.087], ["Se", "2i", 0.0681, 0.216, 0.4066], ["Se", "2i", 0.1009, 0.2142, 0.8796], ["Se", "2i", 0.4757, 0.8155, 0.8628], ["Se", "2i", 0.493, 0.2524, 0.6753]], "relaxed_in": "r²SCAN+rVV10", "starting_structure": "a measured one from the Crystallography Open Database"}, "ground_state": {"method": "r²SCAN+rVV10", "program": "dft", "energy_above_hull_meV_per_atom": 0, "magnetic_order": "none"}, "notes_on_the_results": {"notes": ["Every transition is moved up by 0.41 eV, which makes the least direct gap 2.13 eV, as in HSE06. The band gap in HSE06 is 2.09 eV, and without phonons nothing is absorbed between the two.", "The transition across r²SCAN+rVV10's least direct gap, at a point near k = (−0.48, 0.46, 0.1), is weak: its Kane energy 2|p|²/m is 0.13 eV, as a mean over polarisations. The first transition at that point whose mean Kane energy is 1 eV or more lies 1.16 eV higher.", "Some polarisation reaches 1 per μm at 2.14 eV, and at 2.25 eV all of them do, a spread of 0.11 eV. The first polarisation lies at 16° from a and the last nearly perpendicular to the ac plane, 89° apart.", "Up to 9 eV, the mean ε₂, smoothed by 0.1 eV, has peaks of 11 at 3.4 eV, 9.7 at 4.6 eV and 4.9 at 7.8 eV.", "The mean index rises by 0.4188 from 656 to 486 nm, for an Abbe number of 5.4, which doesn't count, since the crystal absorbs at or near those wavelengths.", "Sunlight (AM1.5G) offers 12.7 mA/cm² above the band gap of 2.09 eV, of which a film 500 nm thick on a mirror, with no reflection at its front, absorbs 11.3. With only the radiative loss of a perfect absorber with that gap, a film's efficiency would be 18.5%."]}, "run_times": {"this_property": ["HSE06 single point with band energies (16 atoms, 24 k-points, bands at 9 k-points): 54 s on 32 vCPUs (Intel Xeon).", "r²SCAN+rVV10 single point with independent-particle optics, 2 runs (16 atoms, 40 k-points): 18 s (1 k-point for the optics, 31 empty bands) and 21 min (85 empty bands, k·p interpolation between the k-points) on 16 vCPUs.", "Together these used 6.2 vCPU-hours."]}}